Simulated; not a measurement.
{"step": "CH3N(C)CHCH(O)N(CH2)CH3* → CH3N(C)CHCH(O)N(CH)CH3* + H*", "face": "Co(0001)", "about": "Part of a network of reactions for the thermal atomic layer deposition of Co on itself. The slab was cut from the crystal at rev-vdW-DF2's lattice (a = 2.478, c = 4.003 Å), and is 6.0 Å thick, with its lowest 50% of atoms held. It's a magnet in rev-vdW-DF2, with up to 1.7 μB on an atom, and the learned potentials that proposed its structures take no spin. In rev-vdW-DF2's tests of this slab with Cl, CO and an adatom, a finer k-mesh than the energies' moved an energy of adsorption by up to 0.02 eV (1.2%), a wider cell (where the site was the same) by 0.01 eV (0.7%), and more held layers by 0.02 eV (0.9%), where the percentages are of those energies' mean size. r²SCAN+rVV10 makes the clean slab a stronger magnet than rev-vdW-DF2 does (1.80 μB an atom against 1.67), and can stand apart on it: counted from CH₄ and H₂, it puts a C atom 0.67 eV higher, against at most 0.13 on the pure metals without spin.", "method": "Plane-wave PAW DFT in our DFT code. rev-vdW-DF2 made the structures and vibrations, from starts that learned potentials proposed, and r²SCAN+rVV10, optB88-vdW and RPBE are single points on those structures. optB88-vdW is close kin to rev-vdW-DF2, so their agreement shows little, and RPBE has no dispersion, so it binds large fragments too weakly. A star marks what is adsorbed. Each fragment is alone in its cell on a clean face, where a film that grows is crowded and rough. Energies are electronic, with no zero-point energy unless they say so. The slab is Co64, with its lowest 32 atoms held, in a cell of 0.85 nm² by 22.5 Å, with a dipole correction. Its k-mesh is 2×2 shifted for structures and 3×3 shifted for energies, which are extrapolated from a Gaussian smearing of 0.2 eV. Each energy had a search for lower electronic states. rev-vdW-DF2's also tested for a magnet, and the other methods have spin only where it found one. Wavenumbers are with the slab held still, so by the reduced mass the stretch of a bond to one of its atoms is too low, by up to about half where that atom is much the lighter. Reactants and products are each at their lowest found, and apart, from runs that aren't among those timed here. Atoms count as bonded within 1.22 times the sum of their covalent radii plus 0.1 Å, and hollows of different stacking aren't told apart.", "search": "The learned potential PET-MAD began 18 scans and 40 guesses with the bonds half made, and refined the lowest, which it also tried at 24 other places. Another learned potential climbed from 32 copies of the lowest tops. DFT tried 3 of the lowest paths, and a lower one may exist. Moves between sites and conformers are taken to be faster than the step. One calculator jumped between all these structures, which is the likely cause of any warning on its trajectory's energy.", "known_errors": ["Against 15 barriers of small molecules on Ru, Rh, Ir and NiAl, derived from measurements (three are those of functionals that match molecular beams, one of them RPBE), the mean absolute error was 0.41 eV (46% of the mean size) in rev-vdW-DF2, 0.50 (55%) in r²SCAN+rVV10, 0.35 (39%) in optB88-vdW and 0.16 (18%) in RPBE. On average rev-vdW-DF2 put the 7 from the gas 0.56 eV (77%) too low, the 5 splittings on the surface 0.29 eV (31%) too low and the 3 recombinations 0.28 eV (22%) too high. In rev-vdW-DF2, 29 differences between them of over 0.2 eV (0.87 on average) were 58% off, and 86% had the right sign. So rev-vdW-DF2 missed our pass mark (0.2 eV and 25%, with differences under 50% off and 85% right in sign). RPBE met it. Trends between faces are barely tested. No measured case had a halogen, a precursor or a large ligand, or was on Mo or a silicide.", "A random 162 steps were searched again on PET-MAD alone, about three times as hard and from another seed. In rev-vdW-DF2 its top was over 0.1 eV lower (about 14% of a typical barrier) in 24, and that much higher in 11. Only 10 of the lower ones were converged saddles that lead to the products, and those were at most 0.5 eV lower.", "As a test of the program alone, VASP made r²SCAN+rVV10 single points on the same structures for 1099 steps of smaller fragments without spin. Its barriers differed from our DFT code's by a mean 0.004 eV (0.6% of their mean size), and by at most 0.03."], "outcome": "The top is a saddle that was converged on DFT's forces, with a negative curvature along its mode. DFT relaxations from its two sides gave the structures before and after it. Those could stop at 0.05 eV/Å, so either may be a shelf and no true minimum.", "top_above_the_reactants_eV": {"rev-vdW-DF2": 0.71, "r²SCAN+rVV10": 0.81, "optB88-vdW": 0.76, "RPBE": 0.77, "range": "0.10 eV, 13% of their mean size (0.10 eV without RPBE)"}, "reaction_energy_eV": {"rev-vdW-DF2": -0.07, "r²SCAN+rVV10": -0.07, "optB88-vdW": -0.01, "RPBE": -0.14, "range": "0.13 eV, of values near zero (0.06 eV without RPBE)", "signs": "too near zero to tell"}, "rates": {"about": "By transition-state theory, at kT/h over the highest in free energy of the top and the two sides, with no tunnelling, diffusion or count of equivalent paths. Where two fragments meet, a constant is per site, and is to be multiplied by both coverages. The adsorbate's atoms vibrate harmonically on a rigid slab, with imaginary modes and those under 50 cm⁻¹ raised to that, which understates the entropy of what is loosely bound.", "°C": [200, 300, 400], "forward": {"rev-vdW-DF2_zero_point_change_to_the_top_eV": -0.17, "rev-vdW-DF2_prefactor_over_the_top_at_300_°C_per_s": "1.3e+13", "log10_rate_constant_per_s": {"rev-vdW-DF2": [7.2, 8.3, 9.1], "r²SCAN+rVV10": [6.2, 7.5, 8.4], "optB88-vdW": [6.7, 7.9, 8.8], "RPBE": [6.6, 7.8, 8.7], "range": [1.0, 0.8, 0.7], "range_without_RPBE": [1.0, 0.8, 0.7]}}, "backward": {"rev-vdW-DF2_zero_point_change_to_the_top_eV": -0.02, "rev-vdW-DF2_prefactor_over_the_top_at_300_°C_per_s": "5.2e+12", "log10_rate_constant_per_s": {"rev-vdW-DF2": [4.5, 6.0, 7.0], "r²SCAN+rVV10": [3.5, 5.2, 6.4], "optB88-vdW": [4.7, 6.1, 7.2], "RPBE": [3.2, 4.9, 6.1], "range": [1.5, 1.2, 1.1], "range_without_RPBE": [1.2, 0.9, 0.8]}}}, "in_rev-vdW-DF2": {"apart": {"CH3N(C)CHCH(O)N(CH2)CH3*": "C to 3 Co; N to 1 Co (×2); C to 1 Co; O to 1 Co; C to 2 Co", "CH3N(C)CHCH(O)N(CH)CH3*": "C to 3 Co (×2); N to 1 Co; C to 1 Co; O to 2 Co; H to 1 Co", "H*": "H to 3 Co"}, "along_the_path": {"before": {"eV_against_the_top_on_the_structures_mesh": -0.69, "parting_C13–H14_Å": 1.12, "bonded": "C to 3 Co; N to 1 Co (×2); C to 1 Co; O to 1 Co; C to 2 Co"}, "top": {"eV_against_the_top_on_the_structures_mesh": 0.0, "parting_C13–H14_Å": 1.7, "bonded": "C to 3 Co (×2); N to 1 Co (×2); C to 1 Co; O to 1 Co; H to 1 Co"}, "after": {"eV_against_the_top_on_the_structures_mesh": -0.56, "parting_C13–H14_Å": 2.57, "bonded": "C to 3 Co (×2); N to 1 Co (×2); C to 1 Co; O to 1 Co; H to 3 Co"}}, "at_the_top": {"bonds_to_the_slab_Å": {"C1–Co(s)": [1.83, 1.89, 1.91], "N2–Co(s)": [2.16], "C7–Co(s)": [2.02], "O11–Co(s)": [1.91], "N12–Co(s)": [2.02], "C13–Co(s)": [1.9, 2.0, 2.27], "H14–Co(s)": [1.53]}, "own_bonds_Å": {"C1–N2": 1.38, "N2–C3": 1.47, "N2–C7": 1.49, "C7–C9": 1.55, "C9–O11": 1.35, "C9–N12": 1.56, "N12–C13": 1.43, "N12–C16": 1.47}, "bader_charge_e": -1.44, "bader_charges_e": {"C1": -0.09, "N2": -1.04, "C3": 0.3, "C7": 0.1, "C9": 0.86, "O11": -1.09, "N12": -0.94, "C13": -0.0, "C16": 0.3}, "work_function_eV": {"clean": 5.21, "with_it": 3.68}, "d_band_centre_of_the_bonded_atoms_when_clean_eV": -1.39, "moment_of_the_cell_μB": {"clean": 106.89, "with_it": 103.05}, "largest_move_of_a_slab_atom_Å": 0.13, "wavenumbers_cm-1": "838i 101 120 132 181 191 201 237 248 287 302 337 359 369 378 416 429 466 492 507 614 640 668 746 805 817 871 919 954 1009 1070 1085 1093 1106 1126 1189 1225 1238 1246 1290 1314 1383 1391 1423 1426 1433 1447 1788 2757 2812 2902 2915 2921 3001 3006 3029 3041", "structure_Å": "C1 0.00 0.00 1.19; N2 -1.05 -0.25 2.04; C3 -0.89 -1.15 3.19; H4 -1.77 -1.79 3.29; H5 -0.75 -0.55 4.11; H6 0.01 -1.76 3.02; C7 -2.19 0.71 1.99; H8 -1.94 1.59 2.62; C9 -3.50 0.01 2.43; H10 -3.56 -0.08 3.54; O11 -3.64 -1.20 1.86; N12 -4.69 0.94 2.08; C13 -5.90 0.43 1.52; H14 -6.24 -1.23 1.59; H15 -6.78 0.81 2.09; C16 -4.85 2.02 3.08; H17 -5.07 1.59 4.07; H18 -5.66 2.69 2.76; H19 -3.92 2.60 3.12; Co(s) -1.18 -0.89 -0.02; Co(s) 1.31 -0.84 0.12; Co(s) 0.12 1.39 0.00; Co(s) -2.35 1.32 0.07; Co(s) -3.61 -0.95 -0.03; Co(s) -4.82 1.35 0.11; Co(s) -6.11 -0.83 0.12; Co(s) -7.31 1.35 -0.01"}}, "doubts": ["Some of these results are doubtful; see the notes after them."], "notes_on_the_results": {"doubts": ["CH3N(C)CHCH(O)N(CH)CH3* changes the cell's moment by -3.6 μB in rev-vdW-DF2, but by -1.6 in r²SCAN+rVV10, so their magnetic states may differ.", "The top changes the cell's moment by -3.8 μB in rev-vdW-DF2, but by -1.7 in r²SCAN+rVV10, so their magnetic states may differ."]}, "run_times": ["a search for a fragment's poses with the learned potential PET-MAD (83 atoms): 992 s on 16 vCPUs (AMD EPYC).", "a search for a step's saddles with the learned potential PET-MAD (83 atoms): 732 s on 16 vCPUs (Intel Xeon).", "rev-vdW-DF2 search for a saddle and its ends in our DFT code, with the learned potential PET-MAD choosing the steps, 2 runs (83 atoms): 1,176 to 2,860 s each on 16 vCPUs (Intel Xeon).", "rev-vdW-DF2 relaxation of a slab in our DFT code (64 atoms): 82 s on 16 vCPUs (Intel Xeon).", "rev-vdW-DF2 single point on a slab in our DFT code, with a search for lower electronic states, 3 runs (64 to 83 atoms): 138 to 294 s each on 16 vCPUs (AMD EPYC, Intel Xeon).", "r²SCAN+rVV10 single point on a slab in our DFT code, with a search for lower electronic states, 2 runs (64 to 83 atoms): 241 to 289 s each on 16 vCPUs (AMD EPYC).", "optB88-vdW single point on a slab in our DFT code, with a search for lower electronic states, 2 runs (64 to 83 atoms): 244 to 277 s each on 16 vCPUs (Intel Xeon).", "RPBE single point on a slab in our DFT code, with a search for lower electronic states, 2 runs (64 to 83 atoms): 124 to 152 s each on 16 vCPUs (AMD EPYC).", "searches for saddles and their ends with a learned potential, and not DFT (83 atoms): 21 s on one shared H100.", "rev-vdW-DF2 force constants of an adsorbate by finite differences in our DFT code, 4 runs (83 atoms): 478 to 1,595 s each on 16 vCPUs (AMD EPYC, Intel Xeon)."]}